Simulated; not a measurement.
{"formula": "AcCoSeO6", "space_group": "P312", "property": "refractive index and optical absorption", "method": {"name": "r²SCAN+U by independent particles, moved to HSE06's gap, without excitons, local fields, phonons or spin–orbit coupling", "program": "dft"}, "notes": ["The onsets share the error of HSE06's gap. In our tests on eight compounds of Cr, Fe, Co or Ni without moments, HSE06's gap was always wider than the measured one, by 0.5 to 2.3 eV, about as much as it lay above plain r²SCAN's.", "Coordinates of k are in the reciprocal axes of the conventional cell.", "The remaining notes are on the crystal's structure and ground state.", "In a compound of low-spin Fe, Co or Ni without moments, the gap in r²SCAN+U can be too wide as well as too narrow."], "caution": "Some of these results are doubtful; see the notes after them.", "structure": {"cell": {"a": 4.928, "c": 5.4}, "sites": [["Co", "1a", 0, 0, 0], ["Ac", "1d", "1/3", "2/3", 0.5], ["Se", "1e", "2/3", "1/3", 0], ["O", "6l", 0.3479, 0.0538, 0.8088]], "relaxed_in": "r²SCAN+U (U = 2.3 eV on Co)", "starting_structure": "a calculated one from the Alexandria database"}, "values": {"refractive_index_at_long_wavelengths": 2.01, "electronic_permittivity": 4.06, "refractive_index_at_589_nm": 2.06, "refractive_index_at_589_nm_by_polarisation": {"across c": 2.09, "along c": 2.01}, "birefringence_at_long_wavelengths": 0.062, "birefringence_at_589_nm": 0.075, "abbe_number": 30, "onset_of_direct_absorption_at_1_per_μm_eV": 4.49, "onset_above_band_gap_eV": 0.31, "onset_of_direct_absorption_at_10_per_μm_eV": 4.76, "direct_absorption_at_589_nm_per_μm": 0, "efficiency_of_an_ideal_solar_cell_0.5_μm_thick_by_direct_absorption_percent": 0.0}, "ground_state": {"method": "r²SCAN+U", "program": "dft", "energy_above_hull_meV_per_atom": 46, "magnetic_order": "none"}, "notes_on_the_results": {"notes": ["The shift to HSE06's gap, of 1.36 eV, is probably set by d or f levels. It would then be false for the other transitions, and this spectrum far from the real one.", "Every transition is moved up by 1.36 eV, which makes the least direct gap 4.31 eV, as in HSE06. The band gap in HSE06 is 4.19 eV, and without phonons nothing is absorbed between the two.", "The transition across r²SCAN+U's least direct gap, at a point near k = (0.67, −0.33, 0.06), is weak: its Kane energy 2|p|²/m is 0.06 eV, as a mean over polarisations (0.00 across c and 0.19 along c). The first transition at that point whose mean Kane energy is 1 eV or more lies 2.72 eV higher.", "Some polarisation reaches 1 per μm at 4.34 eV, and at 4.58 eV all of them do, a spread of 0.23 eV. By axis, it is first reached at 4.58 eV across c and 4.34 eV along c.", "Up to 11 eV, the mean ε₂, smoothed by 0.1 eV, has peaks of 2.6 at 5.0 eV, 5.3 at 6.0 eV, 3.4 at 7.3 eV and 2.7 at 9.0 eV.", "If this gap lies between the filled and the empty d levels of Co, HSE06 may overstate it, since in pyrite it sets such levels over 1 eV farther apart than GW does (Zhang and Jiang, 2021, Front. Chem. 9, 747972). The onsets would then be too high, and the index too low."], "on_the_method": {"known_error": "In our test on pyrite, in which so large a shift was set by d levels, this method put the edge of absorption over 1 eV too high."}}, "run_times": {"this_property": ["HSE06 single point with band energies (9 atoms, 96 k-points, bands at 3 k-points): 44 s on 16 vCPUs (Intel Xeon).", "r²SCAN+U single point with independent-particle optics, 2 runs (9 atoms, 448 k-points): 49 s (1 k-point for the optics, 32 empty bands) and 13 min (43 empty bands, k·p interpolation between the k-points) on 4 vCPUs (Intel Xeon).", "Together these used 66 vCPU-minutes."]}}